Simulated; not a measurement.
{"step": "CH3C* → CH2C* + H*", "face": "CoAl(110)", "about": "Part of a network of reactions for the thermal atomic layer deposition of CoAl on itself. The slab was cut from the crystal at rev-vdW-DF2's lattice (a = 2.839 Å), and is 6.2 Å thick, with its lowest 50% of atoms held and Al and Co outermost. It's the face that NiAl and RhAl have lowest in rev-vdW-DF2, and its surface energy is 5% above that of CoAl's own lowest, (210), at the middle of the film's range of chemical potentials. In rev-vdW-DF2's tests of this slab with Cl, CO and an adatom, a finer k-mesh than the energies' moved an energy of adsorption by up to 0.02 eV (0.8%), a wider cell (where the site was the same) by 0.006 eV (0.3%), and more held layers by 0.04 eV (1.9%), where the percentages are of those energies' mean size. The clean slab has no moment in rev-vdW-DF2, but r²SCAN+rVV10 has a magnetic state that is 41 meV an atom lower, which isn't used.", "method": "Plane-wave PAW DFT in our DFT code. rev-vdW-DF2 made the structures and vibrations, from starts that learned potentials proposed, and r²SCAN+rVV10, optB88-vdW and RPBE are single points on those structures. optB88-vdW is close kin to rev-vdW-DF2, so their agreement shows little, and RPBE has no dispersion, so it binds large fragments too weakly. A star marks what is adsorbed. Each fragment is alone in its cell on a clean face, where a film that grows is crowded and rough. Energies are electronic, with no zero-point energy unless they say so. The slab is Al32Co32, with its lowest 32 atoms held, in a cell of 0.91 nm² by 22.5 Å, with a dipole correction. Its k-mesh is 2×2 shifted for structures and 3×3 shifted for energies, which are extrapolated from a Gaussian smearing of 0.2 eV. Each energy had a search for lower electronic states. rev-vdW-DF2's also tested for a magnet, and the other methods have spin only where it found one. Wavenumbers are with the slab held still, so by the reduced mass the stretch of a bond to one of its atoms is too low, by up to about half where that atom is much the lighter. Reactants and products are each at their lowest found, and apart, from runs that aren't among those timed here. Atoms count as bonded within 1.22 times the sum of their covalent radii plus 0.1 Å, and hollows of different stacking aren't told apart.", "search": "The learned potential PET-MAD began 18 scans and 40 guesses with the bonds half made, and refined the lowest, which it also tried at 24 other places. Another learned potential climbed from 32 copies of the lowest tops. DFT tried 1 of the lowest paths, and a lower one may exist. Moves between sites and conformers are taken to be faster than the step. One calculator jumped between all these structures, which is the likely cause of any warning on its trajectory's energy.", "known_errors": ["Against 15 barriers of small molecules on Ru, Rh, Ir and NiAl, derived from measurements (three are those of functionals that match molecular beams, one of them RPBE), the mean absolute error was 0.41 eV (46% of the mean size) in rev-vdW-DF2, 0.50 (55%) in r²SCAN+rVV10, 0.35 (39%) in optB88-vdW and 0.16 (18%) in RPBE. On average rev-vdW-DF2 put the 7 from the gas 0.56 eV (77%) too low, the 5 splittings on the surface 0.29 eV (31%) too low and the 3 recombinations 0.28 eV (22%) too high. In rev-vdW-DF2, 29 differences between them of over 0.2 eV (0.87 on average) were 58% off, and 86% had the right sign. So rev-vdW-DF2 missed our pass mark (0.2 eV and 25%, with differences under 50% off and 85% right in sign). RPBE met it. Trends between faces are barely tested. No measured case had a halogen, a precursor or a large ligand, or was on Mo or a silicide.", "A random 162 steps were searched again on PET-MAD alone, about three times as hard and from another seed. In rev-vdW-DF2 its top was over 0.1 eV lower (about 14% of a typical barrier) in 24, and that much higher in 11. Only 10 of the lower ones were converged saddles that lead to the products, and those were at most 0.5 eV lower.", "As a test of the program alone, VASP made r²SCAN+rVV10 single points on the same structures for 1099 steps of smaller fragments without spin. Its barriers differed from our DFT code's by a mean 0.004 eV (0.6% of their mean size), and by at most 0.03."], "outcome": "The top is a saddle that was converged on DFT's forces, with a negative curvature along its mode. DFT relaxations from its two sides gave the structures before and after it. Those could stop at 0.05 eV/Å, so either may be a shelf and no true minimum.", "top_above_the_reactants_eV": {"rev-vdW-DF2": 0.66, "r²SCAN+rVV10": 0.57, "optB88-vdW": 0.75, "RPBE": 0.83, "range": "0.26 eV, 37% of their mean size (0.18 eV without RPBE)"}, "reaction_energy_eV": {"rev-vdW-DF2": -0.2, "r²SCAN+rVV10": -0.33, "optB88-vdW": -0.13, "RPBE": -0.02, "range": "0.31 eV, 182% of their mean size (0.20 eV without RPBE)", "signs": "too near zero to tell"}, "rates": {"about": "By transition-state theory, at kT/h over the highest in free energy of the top and the two sides, with no tunnelling, diffusion or count of equivalent paths. Where two fragments meet, a constant is per site, and is to be multiplied by both coverages. The adsorbate's atoms vibrate harmonically on a rigid slab, with imaginary modes and those under 50 cm⁻¹ raised to that, which understates the entropy of what is loosely bound.", "°C": [200, 300, 400], "forward": {"rev-vdW-DF2_zero_point_change_to_the_top_eV": -0.13, "rev-vdW-DF2_prefactor_over_the_top_at_300_°C_per_s": "9.9e+11", "log10_rate_constant_per_s": {"rev-vdW-DF2": [6.3, 7.3, 8.0], "r²SCAN+rVV10": [7.2, 8.1, 8.7], "optB88-vdW": [5.3, 6.5, 7.3], "RPBE": [4.4, 5.8, 6.7], "range": [2.8, 2.3, 2.0], "range_without_RPBE": [1.9, 1.6, 1.4]}}, "backward": {"rev-vdW-DF2_zero_point_change_to_the_top_eV": 0.01, "rev-vdW-DF2_prefactor_over_the_top_at_300_°C_per_s": "5.2e+12", "log10_rate_constant_per_s": {"rev-vdW-DF2": [3.5, 5.1, 6.2], "r²SCAN+rVV10": [3.0, 4.7, 5.9], "optB88-vdW": [3.2, 4.9, 6.1], "RPBE": [3.4, 5.1, 6.2], "range": [0.5, 0.4, 0.3], "range_without_RPBE": [0.5, 0.4, 0.3]}}}, "in_rev-vdW-DF2": {"apart": {"CH3C*": "C to 2 Al and 2 Co", "CH2C*": "C to 2 Al and 2 Co; C to 1 Co", "H*": "H to 2 Co"}, "along_the_path": {"before": {"eV_against_the_top_on_the_structures_mesh": -0.7, "parting_C2–H3_Å": 1.1, "bonded": "C to 2 Al and 2 Co"}, "top": {"eV_against_the_top_on_the_structures_mesh": 0.0, "parting_C2–H3_Å": 1.52, "bonded": "C to 2 Al and 2 Co; C to 1 Co; H to 1 Co"}, "after": {"eV_against_the_top_on_the_structures_mesh": -0.56, "parting_C2–H3_Å": 2.47, "bonded": "C to 2 Al and 2 Co; C to 1 Co; H to 2 Co"}}, "at_the_top": {"bonds_to_the_slab_Å": {"C1–Co(s)": [1.76, 1.92], "C1–Al(s)": [2.41, 2.41], "C2–Co(s)": [2.13], "H3–Co(s)": [1.57]}, "own_bonds_Å": {"C1–C2": 1.42, "C2–H4": 1.1, "C2–H5": 1.1}, "bader_charge_e": -0.92, "bader_charges_e": {"C1": -0.88, "C2": -0.08, "H3": -0.07, "H4": 0.06, "H5": 0.06}, "work_function_eV": {"clean": 5.0, "with_it": 4.48}, "d_band_centre_of_the_bonded_atoms_when_clean_eV": -0.72, "largest_move_of_a_slab_atom_Å": 0.2, "wavenumbers_cm-1": "865i 154 213 293 468 486 511 873 990 1040 1268 1409 1728 2945 3007", "structure_Å": "C1 0.00 0.00 1.14; C2 -0.62 -0.88 2.07; H3 -1.38 -1.95 1.31; H4 0.03 -1.55 2.65; H5 -1.47 -0.49 2.65; Al(s) -1.76 1.16 -0.04; Al(s) 1.68 -1.27 -0.04; Co(s) 0.71 1.01 -0.12; Co(s) -0.89 -1.26 -0.01"}}, "run_times": ["a search for a fragment's poses with the learned potential PET-MAD (69 atoms): 177 s on 16 vCPUs (AMD EPYC).", "a search for a step's saddles with the learned potential PET-MAD (69 atoms): 783 s on 16 vCPUs (AMD EPYC).", "rev-vdW-DF2 search for a saddle and its ends in our DFT code, with the learned potential PET-MAD choosing the steps (69 atoms): 430 s on 16 vCPUs (AMD EPYC).", "rev-vdW-DF2 relaxation of a slab in our DFT code (64 atoms): 17 s on 16 vCPUs (AMD EPYC).", "rev-vdW-DF2 single point on a slab in our DFT code, with a search for lower electronic states, 3 runs (64 to 69 atoms): 11 to 368 s each on 16 vCPUs (AMD EPYC).", "r²SCAN+rVV10 single point on a slab in our DFT code, with a search for lower electronic states, 2 runs (64 to 69 atoms): 62 to 131 s each on 16 vCPUs (AMD EPYC).", "optB88-vdW single point on a slab in our DFT code, with a search for lower electronic states, 2 runs (64 to 69 atoms): 23 to 46 s each on 16 vCPUs (AMD EPYC).", "RPBE single point on a slab in our DFT code, with a search for lower electronic states, 2 runs (64 to 69 atoms): 15 to 40 s each on 16 vCPUs (AMD EPYC).", "searches for saddles and their ends with a learned potential, and not DFT (69 atoms): 19 s on one shared H100.", "rev-vdW-DF2 force constants of an adsorbate by finite differences in our DFT code (69 atoms): 347 s on 16 vCPUs (AMD EPYC)."]}